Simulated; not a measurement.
{"material": "amorphous Ge₅₂Si₂₅La₂₃ oxide", "family": "optical oxide films and glasses", "design": {"base": "Ge", "second": "Si", "second_percent": 25, "third": "La", "third_percent": 23, "fourth": null, "fourth_percent": 0}, "nominal_atomic_percent": {"Ge": 18.02, "La": 7.97, "O": 65.34, "Si": 8.67}, "method": "One cell of this glass, which learned potentials quenched from the melt and DFT then relaxed. One cell's values scatter about the glass's. Springs kept the hot anions from pairing. So fast a quench leaves more disorder than a real glass has, and the composition may really crystallise or unmix. VASP then calculated the cells in r²SCAN+rVV10 at one k-point, without spin. A cell counts as relaxed if no force is over 0.15 eV/Å. A learned potential proposes how the ions follow a strain or a field, and directions in which it slides are pinned. That can leave one cell's modulus a fifth too high. The moduli are Voigt's averages, an upper bound. Neighbours are counted within 1.32 times the cation's usual distance to its three nearest anions, and their means are over the cations. The mean bond length averages each kind of bond's median. The formation energy is from the elements' crystals and molecules, whose runs had their own cutoff and k-meshes, with no correction. The electrons' responses are plain r²SCAN's. The spectrum is of independent electrons on a finer mesh, with the empty bands raised by HSE06's shift. Tauc's line is fitted where α is 30,000 to 200,000 per cm, and no gap is given where it ends well below the cells' lowest transitions. The index is at 633 nm, from ε∞ in a finite field, with that spectrum's dispersion.", "check_against_measurements": {"summary": "Against measurements on dense films and bulk glasses of oxides and oxynitrides, this method's mean error, and its root-mean-square error in a change, were: density 1% low and 5% (45 cases); Young's modulus 18% low and 21% (29 cases); index 1% high and 3% (34 cases); dielectric constant κ 3% low and 37% (76 cases); Tauc gap 13% low and 23% (31 cases, and 1 with no value). Over amorphous materials of all sorts, they were 1% high and 2% for 50 bond lengths, and 1% high and 13% for 53 coordination numbers. No formation energy or thermal conductivity was compared.", "properties": {"density": {"bar": "met", "least_change_taken_as_resolved": "12%"}, "Young's modulus": {"bar": "missed, with an error in a change of 21% (23% among films), against a bar of 11% and 64% for predicting no change", "least_change_taken_as_resolved": "26%"}, "refractive index": {"bar": "missed, with an error in a change of 4.1% among films, against a bar of 3.5% and 19% for predicting no change", "least_change_taken_as_resolved": "7%"}, "dielectric constant κ": {"bar": "missed, with an error in a change of 37% (45% among films), against a bar of 15% and 90% for predicting no change", "least_change_taken_as_resolved": "57%"}, "Tauc gap": {"bar": "missed, with an error in a change of 23%, against a bar of 9% and 39% for predicting no change", "least_change_taken_as_resolved": "26%"}, "mean bond length": {"bar": "missed, with an error in a change of 2.7% among films, against a bar of 2% and 22% for predicting no change", "least_change_taken_as_resolved": "4%"}, "mean coordination number": {"bar": "missed, with an error in a change of 13% (15% among films), against a bar of 10% and 69% for predicting no change", "least_change_taken_as_resolved": "17%"}}}, "atoms_in_the_cell": {"Ge": 18, "La": 8, "O": 66, "Si": 9}, "density_g_per_cm3": 4.265, "youngs_modulus_gpa": 57.436, "mean_coordination": 4.771, "mean_bond_length_angstrom": 1.984, "formation_energy_ev_per_atom": -2.508, "static_dielectric_constant": 10.364, "refractive_index": 1.738, "tauc_gap_ev": 5.633, "bulk_modulus_gpa": 51.14, "shear_modulus_gpa": 21.875, "electronic_dielectric_constant": 2.962, "hse06_gap_between_levels_at_gamma_ev": 5.238, "failures": [], "structure_from_the_learned_potential": {"cubic_cell_side_angstrom": 11.367, "positions_angstrom": {"Ge": [[1.18, 4.67, 10.062], [10.327, 2.43, 2.379], [0.729, 9.097, 0.528], [1.965, 9.53, 5.17], [8.725, 1.216, 8.175], [1.516, 4.922, 6.994], [3.452, 6.596, 10.18], [7.623, 6.507, 1.158], [6.514, 4.128, 3.168], [4.656, 2.729, 1.084], [3.571, 8.879, 1.187], [10.81, 9.944, 9.195], [0.677, 2.016, 6.504], [4.793, 1.715, 9.483], [6.603, 9.602, 1.411], [1.619, 2.774, 3.835], [5.988, 9.209, 7.156], [10.304, 11.025, 6.09]], "La": [[8.836, 3.886, 6.357], [4.883, 3.563, 6.093], [9.665, 7.245, 9.467], [1.43, 1.099, 0.228], [10.509, 7.574, 5.68], [9.439, 3.846, 10.743], [7.411, 0.684, 4.384], [9.249, 11.056, 0.468]], "O": [[5.038, 5.042, 3.659], [11.139, 10.266, 1.376], [10.732, 8.82, 7.82], [3.187, 3.334, 3.431], [3.635, 0.265, 7.045], [6.993, 6.832, 8.911], [9.899, 11.247, 7.841], [2.632, 7.405, 8.842], [2.628, 8.583, 6.474], [6.265, 6.335, 0.092], [0.693, 1.908, 2.597], [1.189, 1.012, 7.809], [7.856, 1.507, 6.697], [4.617, 8.886, 8.155], [9.054, 6.279, 0.226], [9.648, 5.313, 4.698], [7.134, 9.887, 8.284], [0.097, 6.475, 3.385], [8.888, 6.43, 7.193], [2.212, 5.72, 11.02], [5.39, 0.058, 9.546], [10.558, 1.409, 5.806], [2.875, 4.615, 6.001], [7.942, 0.6, 9.67], [4.067, 7.859, 11.227], [2.289, 10.09, 8.632], [0.952, 7.619, 1.402], [6.074, 2.716, 2.178], [7.374, 4.478, 9.899], [3.072, 8.157, 2.663], [0.313, 8.599, 10.276], [6.684, 7.778, 6.463], [6.949, 9.929, 11.049], [4.088, 4.409, 1.289], [9.179, 1.775, 3.439], [7.601, 5.235, 2.381], [1.922, 1.84, 5.276], [0.225, 3.629, 6.934], [5.109, 2.558, 8.054], [10.027, 1.899, 0.746], [7.397, 8.105, 1.875], [10.957, 5.33, 9.701], [4.927, 9.861, 1.67], [0.542, 6.305, 6.713], [1.19, 8.34, 4.176], [5.354, 2.617, 10.85], [5.607, 10.297, 5.832], [0.536, 10.352, 5.777], [7.076, 3.38, 4.631], [6.713, 5.083, 6.811], [2.45, 5.824, 2.954], [10.321, 4.21, 2.244], [3.208, 10.624, 4.638], [9.064, 10.278, 5.205], [9.406, 2.746, 8.588], [4.761, 5.602, 9.549], [0.001, 11.32, 10.113], [3.431, 1.556, 1.207], [9.301, 9.53, 10.064], [2.143, 4.544, 8.602], [3.064, 1.17, 9.526], [7.5, 10.839, 2.219], [5.038, 1.267, 4.984], [0.754, 3.217, 10.886], [2.321, 9.952, 0.531], [0.475, 3.991, 4.297]], "Si": [[4.329, 11.353, 5.6], [6.343, 5.691, 9.966], [2.555, 0.28, 8.247], [7.259, 6.499, 7.312], [10.793, 5.038, 3.599], [1.603, 7.272, 2.877], [3.643, 4.79, 2.807], [6.83, 10.732, 9.639], [3.008, 8.735, 8.036]]}}, "structure_relaxed_by_dft": {"cubic_cell_side_angstrom": 11.321, "positions_angstrom": {"Ge": [[1.154, 4.636, 9.981], [10.321, 2.376, 2.401], [0.665, 8.994, 0.484], [2.001, 9.486, 5.079], [8.627, 1.294, 8.254], [1.414, 4.875, 6.879], [3.415, 6.582, 10.102], [7.588, 6.57, 1.164], [6.562, 4.116, 3.148], [4.739, 2.73, 1.039], [3.51, 8.867, 1.146], [10.741, 10.02, 9.202], [0.568, 1.891, 6.456], [4.784, 1.69, 9.411], [6.528, 9.598, 1.499], [1.648, 2.781, 3.852], [5.968, 9.181, 7.153], [10.362, 10.674, 6.365]], "La": [[8.822, 3.874, 6.342], [4.859, 3.552, 6.03], [9.625, 7.229, 9.395], [1.505, 1.143, 0.246], [10.39, 7.524, 5.413], [9.404, 3.87, 10.826], [7.517, 0.608, 4.542], [9.175, 10.971, 0.556]], "O": [[5.068, 5.018, 3.638], [10.894, 9.917, 1.451], [10.828, 9.195, 7.574], [3.228, 3.288, 3.411], [3.606, 0.248, 6.977], [6.99, 6.84, 8.862], [9.805, 11.298, 8.035], [2.573, 7.326, 8.74], [2.638, 8.554, 6.412], [6.22, 6.48, 0.092], [0.742, 1.901, 2.586], [1.134, 0.929, 7.789], [7.76, 1.564, 6.769], [4.599, 8.804, 8.135], [9.031, 6.399, 0.22], [9.575, 5.314, 4.59], [7.108, 9.848, 8.301], [0.073, 6.445, 3.262], [8.861, 6.475, 7.115], [2.228, 5.638, 10.947], [5.319, 0.01, 9.543], [10.405, 1.176, 5.911], [2.792, 4.554, 5.903], [7.839, 0.638, 9.739], [3.984, 7.923, 11.076], [2.301, 10.032, 8.614], [1.06, 7.503, 1.283], [6.179, 2.737, 2.096], [7.363, 4.547, 9.992], [3.121, 8.054, 2.611], [0.308, 8.569, 10.128], [6.62, 7.75, 6.408], [6.927, 9.882, 11.082], [4.135, 4.401, 1.268], [9.198, 1.79, 3.521], [7.618, 5.229, 2.314], [1.88, 1.815, 5.277], [0.132, 3.545, 6.836], [5.089, 2.508, 7.963], [9.977, 1.837, 0.777], [7.339, 8.108, 1.998], [10.884, 5.334, 9.677], [4.842, 9.885, 1.634], [0.428, 6.272, 6.62], [1.227, 8.247, 4.111], [5.382, 2.64, 10.735], [5.644, 10.294, 5.837], [0.621, 10.449, 5.509], [7.097, 3.376, 4.624], [6.699, 5.057, 6.802], [2.441, 5.743, 2.95], [10.278, 4.158, 2.163], [3.294, 10.543, 4.548], [9.081, 10.007, 5.405], [9.31, 2.831, 8.649], [4.755, 5.607, 9.502], [0.011, 11.264, 10.266], [3.529, 1.538, 1.165], [9.245, 9.472, 10.006], [2.056, 4.488, 8.49], [3.039, 1.191, 9.453], [7.439, 10.82, 2.322], [5.076, 1.279, 4.953], [0.723, 3.209, 10.851], [2.209, 9.943, 0.576], [0.446, 3.979, 4.238]], "Si": [[4.345, 11.314, 5.545], [6.32, 5.749, 9.955], [2.543, 0.261, 8.192], [7.23, 6.495, 7.258], [10.729, 5.008, 3.503], [1.632, 7.199, 2.809], [3.673, 4.754, 2.787], [6.782, 10.678, 9.665], [2.986, 8.679, 7.979]]}}, "run_times": ["melt and quench on the learned potential PET-MAD-S 1.6 (with VASP's single points, to correct its pressure), 6 runs (98 to 101 atoms): 8,982 to 15,636 s each on 4 vCPUs (AMD EPYC, Intel Xeon).", "r²SCAN+rVV10 relaxation in VASP, 6 runs (98 to 101 atoms): 632 to 3,000 s each on 16 vCPUs (AMD EPYC, Intel Xeon).", "r²SCAN response to a field in VASP, 4 runs (98 to 101 atoms): 2,299 to 5,054 s each on 16 vCPUs (AMD EPYC, Intel Xeon).", "r²SCAN+rVV10 force constants in VASP, 4 runs (98 to 101 atoms): 1,823 to 2,235 s each on 16 vCPUs (AMD EPYC, Intel Xeon).", "r²SCAN+rVV10 elastic constants in VASP, 6 runs (98 to 101 atoms): 2,272 to 6,021 s each on 16 vCPUs (AMD EPYC, Intel Xeon).", "HSE06 levels in VASP, 4 runs (98 to 101 atoms): 452 to 561 s each on 16 vCPUs (AMD EPYC, Intel Xeon).", "r²SCAN optical spectrum in VASP, 4 runs (98 to 101 atoms): 707 to 1,950 s each on 16 vCPUs (AMD EPYC, Intel Xeon).", "r²SCAN response to a field in VASP (again, by damped steps, as the Born charges had missed their sum rule) (98 atoms): 2,429 s on 16 vCPUs (Intel Xeon)."]}